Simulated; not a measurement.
{"formula": "CaAlAsO", "space_group": "P6_3mc", "property": "effective masses", "method": {"name": "r²SCAN without spin–orbit coupling or phonons, as the bare bands' conductivity masses, averaged over each edge's carriers at 300 K", "program": "The DFT code and BoltzTraP2 26.3.1", "known_error": "In our tests against HSE06 with spin–orbit coupling, r²SCAN's mean masses were 8% off for the electrons of 12 semiconductors and 13% off for the holes of nine, which were mostly too light."}, "notes": ["A carrier's mass is the harmonic mean over directions.", "The distance to the next band is the least at one k-point, among the states within 0.1 eV of the edge.", "The remaining notes are on the crystal's structure and ground state.", "The gap in r²SCAN is typically 20 to 30% too narrow, by our tests."], "values": {"electron_mass_mₑ": 0.33, "electron_masses_by_direction_mₑ": {"in the ab plane": 0.24, "along c": 1.4}, "electron_density_of_states_mass_mₑ": 1.2, "effective_density_of_conduction_states_at_300_K_per_cm3": 3.2e+19, "conduction_bottom_at": "M", "distance_to_the_next_conduction_band_eV": 0.21, "hole_mass_mₑ": 0.67, "hole_masses_by_direction_mₑ": {"in the ab plane": 0.47, "along c": 4.9}, "hole_density_of_states_mass_mₑ": 1.6, "effective_density_of_valence_states_at_300_K_per_cm3": 4.9e+19, "valence_top_at": "Γ", "distance_to_the_next_valence_band_eV": 0.0}, "structure": {"cell": {"a": 3.898, "c": 11.277}, "sites": [["Ca", "2b", "1/3", "2/3", 0], ["Al", "2a", 0, 0, 0.2195], ["As", "2b", "1/3", "2/3", 0.3025], ["O", "2a", 0, 0, 0.0642]], "relaxed_in": "r²SCAN", "starting_structure": "a calculated one from the Alexandria database"}, "ground_state": {"method": "r²SCAN", "program": "dft", "energy_above_hull_meV_per_atom": 44, "magnetic_order": "none"}, "notes_on_the_results": {"notes": ["Two bands meet at the valence top."]}, "run_times": {"this_property": ["r²SCAN single point with band energies, 2 runs (8 atoms, 72 k-points): 18 s (bands at 48 k-points) and 24 s (bands at 122 k-points) on 4 vCPUs (AMD EPYC).", "r²SCAN single point with band energies, 4 runs (8 atoms, 72 k-points): from 8 s to 12 s (both of those: bands at 320 k-points) on 16 vCPUs (AMD EPYC), summing to 38 s.", "BoltzTraP2, band interpolation and Boltzmann transport (8 atoms, 6 bands, 613 irreducible k-points): 53 s on 4 vCPUs (Intel Xeon).", "Together these used 16 vCPU-minutes."]}}